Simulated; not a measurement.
{"formula": "SrAu2SiS4", "space_group": "I222", "property": "phonon spectrum", "method": {"name": "harmonic phonons by finite displacements in r²SCAN+rVV10", "program": "Our DFT code for the forces and phonopy 4.13 for the dynamical matrices, with our own scripts for the force constants, their interpolation and the sums", "known_error": "In our tests of r²SCAN, 11 of 136 crystals with a measured structure had an imaginary mode, and in 7 crystals whose lowest mode was at 20i to 73i cm⁻¹, VASP's lay within 9 cm⁻¹ of it. Those tests had phonopy's usual interpolation, and not this one, which hasn't been tested against measurement. It's least sure for the softest sound waves, which it can make too stiff or too soft, above all in layers, chains or molecules."}, "notes": ["The force constants are from frozen waves at 5 distinct wavevectors, on a superlattice that is at least 12 Å across.", "The LO–TO splitting is from Born charges and ε∞ found by perturbation theory in our DFT code with r²SCAN.", "The optical frequencies at Γ are without the shift of the longitudinal modes.", "The zone's boundary is listed only where a wave doubles the cell.", "A negative frequency is an imaginary one.", "Wavevectors q are in the reciprocal axes of the conventional cell.", "The values leave out spin–orbit coupling."], "caution": "Some of these results are doubtful; see the notes after them.", "structure": {"cell": {"a": 6.254, "b": 7.445, "c": 7.91}, "sites": [["Sr", "2a", 0, 0, 0], ["Au", "4h", 0.5, 0.3053, 0], ["Si", "2d", 0, 0.5, 0], ["S", "8k", 0.1901, 0.332, 0.838]], "relaxed_in": "r²SCAN+rVV10", "starting_structure": "a calculated one from the Alexandria database"}, "values": {"has_imaginary_modes": true, "most_imaginary_frequency_cm-1": -13, "most_imaginary_at": "q = (0, 0, 1)", "highest_frequency_cm-1": 522, "optical_frequencies_at_gamma_cm-1": [31, 42, 56, 77, 80, 88, 106, 158, 167, 181, 209, 210, 246, 317, 321, 328, 346, 372, 476, 497, 506], "highest_longitudinal_frequency_at_gamma_cm-1": 519, "frequencies_at_zone_boundary_cm-1": {"q = (0, 0, 1)": [-13, -7, 35, 43, 52, 53, 80, 88, 96, 133, 158, 177, 180, 218, 218, 240, 293, 333, 336, 338, 375, 478, 518, 518], "q = (1/2, 0, 1/2)": [-9, 21, 43, 46, 49, 55, 76, 78, 82, 108, 150, 167, 188, 209, 216, 250, 315, 326, 334, 337, 373, 493, 499, 522], "q = (1/2, 1/2, 0)": [22, 25, 39, 48, 54, 60, 75, 83, 102, 115, 127, 154, 188, 214, 215, 254, 316, 327, 329, 340, 374, 489, 502, 522], "q = (0, 1/2, 1/2)": [27, 31, 34, 38, 48, 49, 77, 89, 115, 117, 150, 161, 180, 215, 220, 248, 304, 325, 334, 342, 374, 481, 503, 517]}, "dispersion_cm-1": {"(ζ, 0, 0)": {"ζ = 0": [0, 0, 0, 31, 51, 58, 77, 80, 88, 106, 164, 167, 181, 209, 210, 246, 317, 321, 334, 346, 372, 497, 506, 507], "ζ = 1/4*": [-6, 22, 38, 42, 54, 60, 67, 78, 87, 101, 158, 164, 185, 203, 213, 248, 317, 322, 336, 341, 374, 496, 504, 512], "ζ = 1/2*": [-22, 28, 42, 49, 50, 55, 73, 76, 84, 107, 151, 166, 190, 208, 213, 249, 315, 324, 334, 339, 375, 497, 500, 521], "ζ = 3/4*": [-14, 25, 31, 48, 52, 57, 65, 88, 89, 123, 155, 172, 186, 211, 220, 245, 301, 330, 335, 339, 374, 485, 511, 520], "ζ = 1": [-13, -7, 35, 43, 52, 53, 80, 88, 96, 133, 158, 177, 180, 218, 218, 240, 293, 333, 336, 338, 375, 478, 518, 518]}, "(0, ζ, 0)": {"ζ = 0": [0, 0, 0, 31, 42, 56, 77, 82, 88, 106, 158, 181, 182, 209, 210, 260, 318, 321, 328, 346, 372, 476, 506, 519], "ζ = 1/4*": [9, 16, 31, 33, 42, 54, 77, 88, 93, 110, 159, 164, 180, 212, 218, 258, 310, 328, 328, 345, 372, 477, 507, 517], "ζ = 1/2*": [-9, 27, 40, 40, 43, 52, 78, 89, 114, 120, 145, 160, 179, 214, 223, 252, 302, 329, 333, 342, 374, 478, 511, 515], "ζ = 3/4*": [-16, 23, 38, 42, 49, 53, 79, 88, 103, 129, 159, 164, 180, 217, 221, 244, 296, 331, 337, 338, 375, 478, 516, 516], "ζ = 5/6*": [-17, 17, 36, 42, 51, 53, 80, 88, 99, 131, 158, 171, 180, 217, 219, 242, 294, 332, 337, 337, 375, 478, 517, 517], "ζ = 1": [-13, -7, 35, 43, 52, 53, 80, 88, 96, 133, 158, 177, 180, 218, 218, 240, 293, 333, 336, 338, 375, 478, 518, 518]}, "(0, 0, ζ)": {"ζ = 0": [0, 0, 0, 42, 49, 56, 80, 80, 88, 121, 158, 167, 182, 209, 210, 246, 317, 321, 328, 349, 372, 476, 497, 518], "ζ = 1/4*": [13, 17, 26, 40, 46, 55, 78, 83, 88, 123, 158, 169, 182, 211, 211, 245, 311, 323, 330, 346, 373, 477, 499, 518], "ζ = 1/2*": [24, 27, 35, 37, 46, 54, 77, 88, 88, 128, 158, 173, 180, 214, 214, 243, 302, 329, 332, 341, 375, 479, 505, 518], "ζ = 3/4*": [16, 17, 31, 41, 52, 53, 78, 88, 94, 132, 158, 176, 180, 217, 217, 241, 296, 333, 334, 338, 375, 479, 513, 517], "ζ = 1": [-13, -7, 35, 43, 52, 53, 80, 88, 96, 133, 158, 177, 180, 218, 218, 240, 293, 333, 336, 338, 375, 478, 518, 518]}}, "density_of_states": {"bin_width_cm-1": 40, "percent_of_modes": [12, 17, 11, 7, 7, 8, 4, 4, 12, 4, 0, 1, 10, 1], "percent_imaginary": 0.8}, "mean_frequency_cm-1": null, "zero_point_energy_meV_per_atom": null, "vibrational_entropy_J_per_K_mol_atoms": null, "isochoric_heat_capacity_J_per_K_mol_atoms": null}, "ground_state": {"method": "r²SCAN+rVV10", "program": "our DFT code", "energy_above_hull_meV_per_atom": 54, "magnetic_order": "none"}, "notes_on_the_results": {"notes": ["For the interpolation, each force constant, apart from the dipoles' part, which is summed by Ewald's method, is shared among its pair's periodic images, with weights that fall as the seventh power of their distance, and the shares are then adjusted to meet Born and Huang's conditions of rotational invariance and zero stress. That leaves the modes at the superlattice's own wavevectors as they were calculated.", "There are imaginary modes at 2 of the 5 wavevectors that were calculated. The lowest calculated mode is 13i cm⁻¹ at the zone-boundary point q = (0, 0, 1). It has 82% of its kinetic energy on Sr and 16% on S, and moves the atoms mostly along c. Sr moves furthest. So the crystal would probably distort at 0 K, unless zero-point motion prevents it. Heat can make such a structure stable, which harmonic phonons can't show.", "The sums over the modes don't count as values, since they need every mode to be real. With every imaginary mode, which is 0.8% of all, taken as a real one of the same size, the sums over the zone give a mean frequency of 207 cm⁻¹, a zero-point energy of 38.5 meV per atom, and at 298 K an entropy of 36.2 and a heat capacity of 22.2 J/(K·mol of atoms). The lowest gap in the spectrum runs from 190 to 203 cm⁻¹.", "The dispersion's lines are in the reciprocal axes of the conventional cell, and run from Γ up to the wave that doubles the primitive cell. A point with * is interpolated, which is least sure for the lowest branches, and can make a real mode imaginary, or an imaginary one real. At ζ = 0 the longitudinal modes have their shift for that direction. A mode with * that lies below the lowest calculated one may be the interpolation's own error.", "The remaining notes are on the crystal's structure and ground state.", "At its size, the gap in r²SCAN+rVV10 is typically 20 to 40% too narrow, by our tests, and can be under half the real one."]}, "run_times": {"this_property": ["Our DFT code, r²SCAN+rVV10 single point (8 atoms, 192 k-points): 20 s on 4 vCPUs (AMD EPYC).", "Our DFT code, r²SCAN+rVV10 single point, 57 runs: from 8 s (8 atoms, 192 k-points) to 21 s (16 atoms, 96 k-points) on 16 vCPUs (AMD EPYC), summing to 14 min.", "Our DFT code, r²SCAN DFPT permittivity and Born charges with their ground state (8 atoms, 96 k-points, further k-points of its own for the field's response): 21 s on 16 vCPUs (AMD EPYC).", "phonopy, phonon spectrum and thermal properties from given force constants (8 atoms): 2 s on 4 vCPUs (AMD EPYC).", "phonopy, phonon spectrum and thermal properties from given force constants (8 atoms): 12 s on 1 vCPU (Intel Xeon).", "phonopy, phonon density of states from given force constants (8 atoms): 4 s on 1 vCPU (Intel Xeon).", "phonopy, phonon dispersion from given force constants (8 atoms): 1 s on 1 vCPU (Intel Xeon).", "Together these used 3.8 vCPU-hours."]}}